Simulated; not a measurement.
{"fragment": "SiCl3I", "formula": "SiCl3I", "face": "PtSi(011)", "about": "Part of a network of reactions for the thermal atomic layer deposition of PtSi on itself. The slab was cut from the crystal at rev-vdW-DF2's lattice (a = 5.657, b = 3.626, c = 5.967 Å), and is 8.2 Å thick, with its lowest 50% of atoms held and Si outermost. In rev-vdW-DF2 it had the lowest surface energy of 37 endings of 9 low-index faces that aren't polar, each in its smallest cell, at chemical potentials midway between those of the film's equilibria with its two neighbouring solids. In rev-vdW-DF2's tests of this slab with Cl, CO and an adatom, a finer k-mesh than the energies' moved an energy of adsorption by up to 0.02 eV (1.4%), and more held layers by 0.11 eV (9.7%), where the percentages are of those energies' mean size.", "method": "Plane-wave PAW DFT. rev-vdW-DF2 made the structures and vibrations, from starts that learned potentials proposed, and r²SCAN+rVV10, optB88-vdW and RPBE are single points on those structures. optB88-vdW is close kin to rev-vdW-DF2, so their agreement shows little, and RPBE has no dispersion, so it binds large fragments too weakly. A star marks what is adsorbed. Each fragment is alone in its cell on a clean face, where a film that grows is crowded and rough. Energies are electronic, with no zero-point energy unless they say so. The slab is Pt48Si48, with its lowest 48 atoms held, in a cell of 1.58 nm² by 27.5 Å, with a dipole correction. Its k-mesh is 2×2 shifted for structures and 2×2 shifted for energies, which are extrapolated from a Gaussian smearing of 0.2 eV. Each energy had a search for lower electronic states. rev-vdW-DF2's also tested for a magnet, and the other methods have spin only where it found one. Free molecules and solids were relaxed in rev-vdW-DF2 too, in cells and meshes of their own, and each method has one cutoff for them and the slab. Atoms count as bonded within 1.22 times the sum of their covalent radii plus 0.1 Å, and hollows of different stacking aren't told apart. Wavenumbers are with the slab held still, so by the reduced mass the stretch of a bond to one of its atoms is too low, by up to about half where that atom is much the lighter.", "search": "The learned potential PET-MAD relaxed 112 starts, which were made by bringing the free molecule down onto the face, so a form that lies behind a barrier isn't among them. It then tried 96 changes to the lowest. Another learned potential relaxed 144 more starts. DFT relaxed 5 of the proposed structures.", "known_errors": ["Against 9 binding energies of H, O and small molecules on Ru, Rh and Ir, derived from measurements, the mean absolute error was 0.33 eV (29% of the mean size) in rev-vdW-DF2, 0.49 (43%) in r²SCAN+rVV10, 0.33 (29%) in optB88-vdW and 0.29 (25%) in RPBE. In rev-vdW-DF2, all of them were too strong. RPBE's error is mostly that of NH₃ and two alkanes, which it binds too weakly or not at all. In rev-vdW-DF2, 7 differences between them of over 0.2 eV (0.61 on average) were 25% off, and 100% had the right sign. So rev-vdW-DF2 missed our pass mark (0.2 eV and 25%, with differences under 50% off and 85% right in sign). Trends between faces are barely tested. No measured case had a halogen, a precursor or a large ligand, or was on Mo or a compound.", "A random 75 early fragments were searched again, about three times as hard and from another seed. In rev-vdW-DF2 that found a state over 0.1 eV lower (3% of a mean formation energy) in 6 of them, by at most 0.8 eV. The larger ones among them had had about 50 to 65 starts on PET-MAD, where later ones have 112."], "adsorption_energy_eV": {"reaction": "SiCl3I(g) → SiCl3I*", "rev-vdW-DF2": -0.48, "r²SCAN+rVV10": -0.54, "optB88-vdW": -0.61, "RPBE": 0.27, "range": "0.88 eV, 185% of their mean size (0.13 eV without RPBE)", "signs": "differ, but only by RPBE's"}, "formation_energy_eV": {"reaction": "3 HCl(g) + SiH4(g) + HI(g) → SiCl3I* + 4 H2(g)", "rev-vdW-DF2": -3.48, "r²SCAN+rVV10": -3.68, "optB88-vdW": -3.7, "RPBE": -2.34, "range": "1.36 eV, 41% of their mean size (0.22 eV without RPBE)", "signs": "agree"}, "desorption": {"about": "Whole, by detailed balance with an ideal gas, assuming that every collision sticks with no barrier, on 15 sites a nm². It may react sooner. The adsorbate's atoms vibrate harmonically on a rigid slab, with imaginary modes and those under 50 cm⁻¹ raised to that, which understates the entropy of what is loosely bound.", "°C": [200, 300, 400], "rev-vdW-DF2_zero_point_change_on_adsorbing_eV": 0.02, "free_energy_of_adsorption_at_10_Pa_eV": {"rev-vdW-DF2": [0.8, 1.06, 1.31], "r²SCAN+rVV10": [0.75, 1.0, 1.25], "optB88-vdW": [0.68, 0.93, 1.18]}, "log10_rate_constant_per_s": {"rev-vdW-DF2": [12.3, 12.9, 13.4], "r²SCAN+rVV10": [11.7, 12.4, 13.0], "optB88-vdW": [10.9, 11.8, 12.4], "range": [1.4, 1.1, 1.0]}, "unbound_at_this_structure_or_too_weakly_bound_for_a_rate_in": ["RPBE"]}, "in_rev-vdW-DF2": {"bonded": "no bond to the slab", "bonds_to_the_slab_Å": "none, and the nearest contact is 3.68 Å", "own_bonds_Å": {"Cl1–Si2": 2.05, "Si2–Cl3": 2.04, "Si2–Cl4": 2.04, "Si2–I5": 2.44}, "bader_charge_e": -0.01, "bader_charges_e": {"Cl1": -0.72, "Si2": 2.58, "Cl3": -0.71, "Cl4": -0.73, "I5": -0.43}, "work_function_eV": {"clean": 5.07, "with_it": 4.98}, "largest_move_of_a_slab_atom_Å": 0.03, "wavenumbers_cm-1": "7 12 16 24 28 33 109 112 154 182 183 309 485 564 578", "structure_Å": "Cl1 0.00 0.00 3.33; Si2 1.76 -0.98 3.68; Cl3 1.97 -1.26 5.69; Cl4 1.69 -2.80 2.75; I5 3.64 0.31 2.80"}, "run_times": ["a search for a fragment's poses with the learned potential PET-MAD (101 atoms): 491 s on 16 vCPUs (AMD EPYC).", "relaxations with a learned potential, and not DFT (101 atoms): 18 s on one shared H100.", "rev-vdW-DF2 relaxation of a slab, 6 runs (96 to 101 atoms): 43 to 408 s each on 16 vCPUs (AMD EPYC, Intel Xeon).", "rev-vdW-DF2 single point on a slab, with a search for lower electronic states, 3 runs (96 to 101 atoms): 36 to 480 s each on 16 vCPUs (AMD EPYC, Intel Xeon).", "r²SCAN+rVV10 single point on a slab, with a search for lower electronic states, 2 runs (96 to 101 atoms): 139 to 163 s each on 16 vCPUs (AMD EPYC).", "optB88-vdW single point on a slab, with a search for lower electronic states, 2 runs (96 to 101 atoms): 39 to 69 s each on 16 vCPUs (AMD EPYC).", "RPBE single point on a slab, with a search for lower electronic states, 2 runs (96 to 101 atoms): 25 to 35 s each on 16 vCPUs (AMD EPYC).", "rev-vdW-DF2 force constants of an adsorbate by finite differences in the DFT code (101 atoms): 1,147 s on 16 vCPUs (Intel Xeon)."]}